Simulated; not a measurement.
{"material": "amorphous SiO₂/largely crystalline HfO₂ with an oxide layer of 75% P and 25% In", "family": "dipole layers between amorphous silica and largely crystalline hafnia", "design": {"dopant": "P", "codopant": "In", "share": 25}, "added_cations_1e14_per_cm2": {"In": 1.81, "P": 5.44}, "method": "Learned potentials made this structure. NEP89 quenched the two films, and PET-MAD relaxed them, and then, with every mass set to 25 u, melted the middle of the stack at 5000 K, held it at 3200 K for 4.5 ps, cooled it to 1400 K in 9 ps and then to 100 K, and relaxed it. r²SCAN at 500 eV (PAW, Γ point, dipole correction) then relaxed it for up to 12 steps, towards 0.12 eV/Å. Atoms tagged 0 stayed where the potentials put them, and those tagged 2 moved as one body. The undoped stacks' and crystalline oxides' values were calculated beforehand in the DFT code, with the same PAW files. A threshold shift is the vacuum step of a blank, which is the same stack with a layer of HfO₂, less this stack's. In trials with P alone, no chain of bonds joined the silica to the hafnia in 3 of 16 cells. The shift of such a cell is that of two separate faces with the oxide between them, and not of a bonded gate stack.", "check_against_measurements": "This method missed its check: for six elements, differences between mean shifts were 0.32 V off, where 0.25 was allowed and predicting no change gives 0.44. That supports a large change's direction, and not its size. The other quantities are unchecked. No measured shift was compared for In. No measured shift was compared for P.", "limits": "There is no silicon channel, gate metal or fixed charge, and the layer was put at the interface by hand. The potentials have no explicit long-range electrostatics. PET-MAD's energies favour large dipoles more than r²SCAN's do, so it probably exaggerates differences between layers. The slab's free faces can set its gap. The melt's height is fixed by an assumed volume for each oxide, which the added thickness mostly repeats.", "note": "This is one small glass. Its step scatters from glass to glass by 0.6 to 1.2 V, depending on the layer, so only the mean of many is a prediction. A state's shares are as the DFT code divides it among the atoms, and another division would give other shares.", "zero_of_the_shifts": "The blank only adds HfO₂ to HfO₂, which should shift nothing, yet its vacuum step lies 0.26 ± 0.05 V from that of the stack with no layer, for an unknown cause. So the zero of these shifts is unsure by about that much, and those from the blank were mostly more negative than the measured ones.", "threshold_shift_of_all_cells_V": {"mean": -0.354, "standard_error": 0.098, "cells": 124, "mean_from_the_stack_with_no_layer": -0.081}, "r2SCAN": {"vacuum_step_hafnia_less_silica_eV": -1.844, "slab_gap_eV": 4.002, "highest_filled_state_shares": {"O": 0.92, "Si": 0.01, "Hf": 0.0, "P": 0.07, "In": 0.0}, "lowest_empty_state_shares": {"O": 0.4, "Si": 0.0, "Hf": 0.6, "P": 0.0, "In": 0.01}, "threshold_shift_V": 0.456, "largest_force_left_eV_per_angstrom": 0.113, "dopants": {"In": {"effective_coordination_number": 4.65, "oxygen_bond_angstrom": 2.118, "share_of_its_oxygens_on_Si": 0.2, "share_of_its_oxygens_on_Hf": 0.6}, "P": {"effective_coordination_number": 3.8, "oxygen_bond_angstrom": 1.536, "share_of_its_oxygens_on_Si": 0.13, "share_of_its_oxygens_on_Hf": 0.57}}, "Si_O_Si_bridges": 45, "oxygens_on_one_Si": 6, "O_O_bonds": 0}, "structure_from_the_learned_potentials": {"cell_angstrom": [10.5, 10.5, 30.0], "elements": "O O O Si O O Si Si O O O O O O Si O O Si Si O O O Si O O Si Si Si Si O O O Si Si O O O O O O O O O Si O Si O O O O O O Si Si Si O Si O Si O Si O O Si O Si Si O O O O O O O Hf O O O Hf O O O Hf O O O O Hf Hf Hf O Hf Hf Hf O Hf Hf O Hf O Hf Hf O O O Hf Hf O O O O O Hf O O O Hf O O O Hf Hf O Hf O Hf Hf O O O O O O O O O Hf O O O O O O O P In O O O O O P P O O O O O O P O O O P O P O In O O", "tags": "00101011101100111000011000001111010101111000110011001100011111110000110021212221121112122211212111211121221221111212221222212111111222112222121211111111111111111111111111", "positions_angstrom": [[1.993, 1.491, 8.842], [4.124, 2.274, 7.446], [2.449, 9.095, 12.792], [9.264, 4.665, 5.921], [8.75, 8.889, 10.007], [5.684, 2.677, 5.414], [4.718, 10.188, 9.474], [3.837, 4.043, 11.12], [8.274, 0.761, 10.36], [8.797, 4.752, 7.476], [7.269, 8.705, 12.45], [1.088, 5.779, 9.693], [2.145, 7.383, 7.906], [10.11, 0.345, 8.598], [6.516, 5.499, 10.637], [9.3, 6.77, 11.434], [3.475, 3.622, 9.617], [0.971, 0.713, 7.835], [4.201, 2.12, 5.84], [4.209, 0.537, 5.478], [8.827, 8.846, 5.931], [4.123, 2.744, 12.018], [8.708, 10.276, 9.185], [0.707, 1.694, 6.552], [6.186, 9.282, 5.91], [2.077, 8.446, 6.673], [9.853, 7.606, 6.241], [4.667, 9.713, 6.299], [5.078, 1.552, 11.53], [4.786, 8.154, 12.066], [7.428, 5.203, 11.977], [6.803, 4.832, 9.178], [0.854, 7.152, 8.87], [8.662, 5.971, 12.709], [7.365, 2.613, 7.545], [5.074, 5.038, 11.102], [4.688, 10.034, 7.887], [3.448, 9.553, 10.298], [1.218, 6.755, 12.262], [0.658, 8.235, 10.042], [4.588, 0.238, 12.362], [10.065, 7.369, 7.867], [2.804, 2.816, 5.267], [7.881, 3.848, 8.463], [4.832, 1.242, 9.935], [8.086, 2.199, 11.004], [1.689, 9.894, 7.278], [1.978, 3.761, 7.544], [0.2, 4.229, 11.451], [6.558, 7.074, 10.399], [3.549, 8.567, 5.998], [7.71, 10.076, 7.934], [3.745, 9.394, 11.913], [1.263, 5.474, 11.281], [2.926, 2.761, 8.413], [8.186, 3.61, 5.248], [1.425, 3.113, 6.158], [6.031, 9.51, 10.141], [9.831, 8.258, 11.003], [0.693, 2.831, 13.594], [6.222, 8.373, 11.282], [8.57, 6.933, 14.035], [6.594, 2.145, 11.642], [1.123, 8.201, 13.014], [9.304, 6.249, 5.505], [7.235, 2.443, 5.923], [7.643, 9.903, 6.324], [7.726, 0.898, 5.632], [8.53, 3.205, 9.804], [2.647, 4.858, 11.751], [0.268, 4.088, 5.588], [0.856, 7.983, 5.689], [8.319, 4.8, 24.699], [9.415, 8.396, 21.063], [1.775, 3.048, 24.323], [9.5, 3.135, 19.111], [8.317, 1.301, 24.695], [0.304, 10.049, 22.938], [9.69, 8.298, 23.224], [4.116, 1.413, 21.094], [6.831, 8.175, 20.778], [0.302, 3.05, 22.936], [9.929, 7.091, 15.715], [9.524, 6.485, 19.247], [6.873, 1.304, 21.031], [3.026, 10.056, 22.74], [1.676, 8.145, 20.759], [1.776, 10.049, 24.325], [1.776, 6.547, 24.319], [7.026, 6.548, 24.327], [2.028, 1.442, 17.638], [2.777, 3.138, 20.717], [4.442, 8.3, 23.222], [2.596, 10.073, 20.645], [3.07, 8.3, 24.691], [7.975, 10.059, 20.662], [8.008, 6.576, 20.612], [4.143, 8.273, 21.108], [7.022, 3.048, 24.324], [3.956, 10.027, 19.268], [7.968, 2.992, 20.547], [0.1, 4.812, 19.518], [0.627, 1.299, 24.752], [9.41, 4.749, 21.138], [3.07, 4.798, 24.69], [9.69, 1.299, 23.224], [0.328, 1.459, 18.983], [5.879, 8.302, 24.752], [5.552, 3.047, 22.934], [1.52, 3.424, 18.767], [9.385, 1.117, 20.68], [5.967, 10.112, 15.141], [5.364, 1.232, 19.446], [3.028, 6.55, 22.736], [0.772, 7.904, 14.531], [5.554, 6.55, 22.937], [4.437, 1.298, 23.224], [0.629, 4.801, 24.749], [1.607, 6.379, 18.847], [8.278, 10.049, 22.741], [7.025, 10.049, 24.324], [9.688, 4.799, 23.224], [8.32, 8.299, 24.697], [5.347, 8.386, 19.293], [0.629, 8.296, 24.75], [2.985, 6.52, 20.638], [0.182, 8.213, 19.419], [8.926, 8.927, 16.118], [6.496, 2.867, 19.132], [1.597, 4.848, 20.89], [6.97, 4.907, 20.53], [8.276, 6.549, 22.741], [0.304, 6.548, 22.93], [5.878, 4.798, 24.749], [6.513, 10.119, 19.313], [1.601, 1.503, 20.639], [4.441, 4.798, 23.22], [5.876, 1.298, 24.75], [3.023, 3.044, 22.737], [3.068, 1.3, 24.7], [4.166, 4.697, 21.042], [8.274, 3.052, 22.74], [0.953, 10.049, 19.332], [5.556, 10.05, 22.931], [8.828, 9.983, 17.252], [5.422, 4.691, 19.067], [3.011, 3.691, 16.61], [3.047, 7.086, 16.818], [7.459, 0.156, 17.019], [9.494, 4.742, 13.447], [0.633, 7.981, 17.33], [1.706, 6.768, 17.269], [6.999, 6.308, 17.037], [10.352, 9.003, 12.336], [6.926, 7.043, 18.445], [8.495, 6.069, 16.75], [9.838, 0.606, 17.305], [3.827, 2.843, 18.868], [4.398, 6.538, 19.219], [5.883, 10.294, 16.659], [5.209, 1.005, 17.248], [6.243, 5.001, 17.202], [5.451, 8.997, 17.299], [2.65, 2.829, 17.717], [9.071, 2.54, 12.252], [10.213, 3.494, 12.761], [8.896, 9.3, 18.657], [7.0, 8.432, 14.43], [6.412, 7.104, 15.875], [0.791, 5.747, 16.54]]}, "structure_after_r2SCAN": {"cell_angstrom": [10.5, 10.5, 30.0], "elements": "O O O Si O O Si Si O O O O O O Si O O Si Si O O O Si O O Si Si Si Si O O O Si Si O O O O O O O O O Si O Si O O O O O O Si Si Si O Si O Si O Si O O Si O Si Si O O O O O O O Hf O O O Hf O O O Hf O O O O Hf Hf Hf O Hf Hf Hf O Hf Hf O Hf O Hf Hf O O O Hf Hf O O O O O Hf O O O Hf O O O Hf Hf O Hf O Hf Hf O O O O O O O O O Hf O O O O O O O P In O O O O O P P O O O O O O P O O O P O P O In O O", "tags": "00101011101100111000011000001111010101111000110011001100011111110000110021212221121112122211212111211121221221111212221222212111111222112222121211111111111111111111111111", "positions_angstrom": [[1.993, 1.491, 8.842], [4.124, 2.274, 7.446], [2.464, 9.15, 12.821], [9.264, 4.665, 5.921], [8.744, 8.907, 9.999], [5.684, 2.677, 5.414], [4.724, 10.235, 9.465], [3.835, 4.055, 11.124], [8.295, 0.792, 10.357], [8.797, 4.752, 7.476], [7.258, 8.73, 12.379], [1.111, 5.791, 9.701], [2.145, 7.383, 7.906], [10.11, 0.345, 8.598], [6.481, 5.51, 10.558], [9.327, 6.786, 11.394], [3.446, 3.611, 9.637], [0.971, 0.713, 7.835], [4.201, 2.12, 5.84], [4.209, 0.537, 5.478], [8.827, 8.846, 5.931], [4.172, 2.773, 12.017], [8.705, 10.294, 9.18], [0.707, 1.694, 6.552], [6.186, 9.282, 5.91], [2.077, 8.446, 6.673], [9.853, 7.606, 6.241], [4.667, 9.713, 6.299], [5.127, 1.584, 11.531], [4.781, 8.187, 12.031], [7.436, 5.175, 11.855], [6.762, 4.817, 9.119], [0.854, 7.152, 8.87], [8.626, 5.965, 12.607], [7.365, 2.613, 7.545], [5.041, 5.084, 11.045], [4.688, 10.034, 7.887], [3.447, 9.633, 10.307], [1.273, 6.821, 12.216], [0.665, 8.261, 10.013], [4.631, 0.266, 12.35], [10.065, 7.369, 7.867], [2.804, 2.816, 5.267], [7.881, 3.848, 8.463], [4.889, 1.283, 9.932], [8.122, 2.227, 11.008], [1.689, 9.894, 7.278], [1.978, 3.761, 7.544], [0.212, 4.28, 11.474], [6.543, 7.086, 10.34], [3.549, 8.567, 5.998], [7.71, 10.076, 7.934], [3.751, 9.448, 11.913], [1.296, 5.506, 11.287], [2.926, 2.761, 8.413], [8.186, 3.61, 5.248], [1.425, 3.113, 6.158], [6.033, 9.523, 10.09], [9.843, 8.284, 10.972], [0.69, 2.923, 13.657], [6.211, 8.389, 11.219], [8.438, 6.92, 13.918], [6.639, 2.174, 11.665], [1.127, 8.249, 12.99], [9.304, 6.249, 5.505], [7.235, 2.443, 5.923], [7.643, 9.903, 6.324], [7.726, 0.898, 5.632], [8.545, 3.244, 9.81], [2.65, 4.854, 11.786], [0.268, 4.088, 5.588], [0.856, 7.983, 5.689], [8.142, 4.57, 24.514], [9.238, 8.175, 20.888], [1.598, 2.817, 24.138], [9.355, 2.923, 18.934], [8.14, 1.071, 24.51], [0.127, 9.819, 22.753], [9.513, 8.068, 23.04], [3.938, 1.182, 20.914], [6.655, 7.951, 20.582], [0.125, 2.82, 22.751], [9.792, 6.967, 15.538], [9.36, 6.279, 19.072], [6.707, 1.092, 20.86], [2.85, 9.825, 22.555], [1.506, 7.926, 20.593], [1.599, 9.818, 24.14], [1.599, 6.317, 24.134], [6.85, 6.318, 24.142], [1.899, 1.235, 17.473], [2.606, 2.934, 20.537], [4.265, 8.07, 23.037], [2.44, 9.861, 20.46], [2.893, 8.07, 24.506], [7.799, 9.839, 20.485], [7.838, 6.363, 20.429], [3.974, 8.061, 20.91], [6.846, 2.818, 24.139], [3.782, 9.81, 19.074], [7.819, 2.769, 20.359], [-0.065, 4.611, 19.331], [0.45, 1.069, 24.566], [9.239, 4.523, 20.95], [2.893, 4.568, 24.505], [9.513, 1.068, 23.039], [0.188, 1.26, 18.793], [5.702, 8.072, 24.567], [5.375, 2.817, 22.749], [1.366, 3.228, 18.57], [9.215, 0.904, 20.502], [5.827, 10.027, 14.986], [5.202, 1.024, 19.282], [2.852, 6.32, 22.551], [0.676, 7.878, 14.473], [5.377, 6.32, 22.752], [4.26, 1.068, 23.039], [0.452, 4.571, 24.564], [1.449, 6.17, 18.668], [8.101, 9.819, 22.556], [6.848, 9.818, 24.139], [9.511, 4.569, 23.039], [8.143, 8.068, 24.512], [5.182, 8.17, 19.073], [0.452, 8.066, 24.565], [2.819, 6.308, 20.446], [0.021, 8.02, 19.258], [8.747, 8.776, 15.977], [6.348, 2.652, 18.956], [1.426, 4.636, 20.706], [6.805, 4.696, 20.325], [8.1, 6.318, 22.556], [0.127, 6.318, 22.745], [5.701, 4.568, 24.564], [6.331, 9.903, 19.153], [1.433, 1.305, 20.462], [4.264, 4.568, 23.035], [5.699, 1.068, 24.565], [2.846, 2.814, 22.552], [2.892, 1.07, 24.515], [4.001, 4.478, 20.863], [8.097, 2.822, 22.555], [0.792, 9.85, 19.176], [5.379, 9.82, 22.746], [8.661, 9.823, 17.101], [5.267, 4.474, 18.847], [2.866, 3.492, 16.434], [2.903, 6.973, 16.696], [7.302, 0.027, 16.904], [9.462, 4.789, 13.431], [0.479, 7.818, 17.196], [1.558, 6.614, 17.102], [6.839, 6.114, 16.82], [10.375, 9.049, 12.287], [6.749, 6.855, 18.227], [8.34, 5.919, 16.542], [9.693, 0.424, 17.139], [3.672, 2.648, 18.696], [4.23, 6.31, 19.034], [5.736, 10.166, 16.5], [5.045, 0.857, 17.104], [6.119, 4.786, 16.997], [5.317, 8.848, 17.101], [2.502, 2.631, 17.537], [9.125, 2.562, 12.246], [10.225, 3.544, 12.779], [8.731, 9.129, 18.501], [6.793, 8.311, 14.3], [6.213, 6.893, 15.666], [0.666, 5.612, 16.33]]}, "run_times": ["melt and quench of 2 cells with the learned potential PET-MAD, 64 runs (170 atoms): 2,141 to 4,055 s each on 4 vCPUs (AMD EPYC, Intel Xeon).", "r²SCAN relaxation, 128 runs (170 atoms): 120 to 1,456 s each on 16 vCPUs (AMD EPYC, Intel Xeon).", "HSE06 single point, 4 runs (170 atoms): 403 to 1,291 s each on 16 vCPUs (AMD EPYC, Intel Xeon)."]}